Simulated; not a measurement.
{"formula": "TiRhPtAu", "space_group": "I-4m2", "property": "electric field gradients and quadrupole couplings", "method": {"name": "r²SCAN", "program": "dft", "known_error": "These runs use's own PAW data, which differ from the ground state's."}, "notes": ["The gradients are for atoms at rest. Vzz is the tensor's principal value of largest size. A coupling is the size of eQVzz/h, for the isotope's tabulated quadrupole moment Q (Stone, IAEA, INDC(NDS)-0833, 2021).", "Spin–orbit coupling is left out, which can move the gradients at and beside Pt and Au. In our tests it moved some heavy elements' by next to nothing, and Bi's in Bi₂Se₃ by over half.", "We haven't compared a gradient at Pt with measurement, so the known error doesn't cover it."], "caution": "Some of these results are doubtful; see the notes after them.", "values": {"sites": {"Ti": {"Vzz_1e21_V_per_m2": -2.26, "asymmetry": 0.0, "isotope": "49Ti", "quadrupole_coupling_size_MHz": 13.5, "highest_NQR_line_MHz": 2.89}, "Rh": {"Vzz_1e21_V_per_m2": 4.27, "asymmetry": 0.0}, "Pt": {"Vzz_1e21_V_per_m2": 11.4, "asymmetry": 0.0}, "Au": {"Vzz_1e21_V_per_m2": -18.7, "asymmetry": 0.0, "Vzz_axis": "along c", "isotope": "197Au", "quadrupole_coupling_size_MHz": 247, "highest_NQR_line_MHz": 123}}}, "structure": {"cell": {"a": 3.994, "c": 7.653}, "sites": [["Ti", "2a", 0, 0, 0], ["Rh", "2c", 0, 0.5, 0.25], ["Pt", "2d", 0, 0.5, 0.75], ["Au", "2b", 0, 0, 0.5]], "relaxed_in": "r²SCAN", "starting_structure": "a calculated one from the Alexandria database"}, "ground_state": {"method": "r²SCAN", "program": "dft", "energy_above_hull_meV_per_atom": 58, "magnetic_order": "none"}, "notes_on_the_results": {"notes": ["By Löwdin's projections in the DFT code, Au's d orbitals hold 9.59 electrons, and dxy + dx²−y² − (dxz + dyz)/2 − dz² is −0.03, with z along the axis of Vzz. These counts move charge from anions to cations, so they compare only between sites with like neighbours, and to about 0.03 electron. A positive imbalance makes Vzz more positive, but uneven p orbitals, which aren't counted, often outweigh it.", "The gradient at Pt is what is left of large parts that cancel.", "The gradient at Au is less sure than the known error says. Those of linear gold(I) were 11 to 38% too small, and those of square-planar gold(III) up to 1.9 mm/s off, most of all where the measured one is near zero.", "At Ti, Rh and Pt, a coarser mesh of k-points may change the gradient by up to a quarter, or by 0.04 × 10²¹ V/m² where it is small."]}, "run_times": {"this_property": ["r²SCAN single point with electric field gradients (4 atoms, 16,000 k-points): 2.0 min on 4 vCPUs (Intel Xeon).", "r²SCAN single point with electric field gradients on a coarser k-mesh as a check (4 atoms, 6,615 k-points): 27 s on 4 vCPUs (Intel Xeon).", "r²SCAN single point (4 atoms, 3,456 k-points): 26 s on 4 vCPUs (AMD EPYC).", "Together these used 12 vCPU-minutes."]}}